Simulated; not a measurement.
{"formula": "Rb2PdBi2", "space_group": "Cmcm", "property": "refractive index and optical absorption", "method": {"name": "r²SCAN+rVV10 by independent particles, moved to HSE06's gap, without excitons, local fields, phonons or spin–orbit coupling", "program": "dft", "known_error": "In our tests on 54 crystals with direct gaps over 1.2 eV, it missed the refractive index measured below the gap by 3% on average, while Abbe numbers were about a quarter too high, and absorption near the edge was often only half the measured."}, "notes": ["If p, d or f levels of Bi form a band edge, spin–orbit coupling mixes them, which can shrink the spread between polarisations.", "The onsets share the error of HSE06's gap. In our tests on nine compounds of Pd, Pt or Ir without moments, none an oxide, fluoride or chloride, HSE06 missed the measured gap by 0.3 eV on average, either way.", "Coordinates of k are in the reciprocal axes of the conventional cell.", "The remaining notes are on the crystal's structure and ground state.", "With spin–orbit coupling a gap in r²SCAN+rVV10 is usually too narrow, so it needn't be nearer the real one than the gap without."], "caution": "The crystal's structure or ground state is in some doubt; see the notes after the results.", "values": {"refractive_index_at_long_wavelengths": 3.45, "electronic_permittivity": 12.0, "refractive_index_at_589_nm": 3.04, "refractive_index_at_589_nm_by_polarisation": {"along a": 2.76, "along b": 2.86, "along c": 3.5}, "birefringence_at_long_wavelengths": 0.769, "birefringence_at_589_nm": 0.737, "abbe_number": null, "onset_of_direct_absorption_at_1_per_μm_eV": 1.06, "onset_above_band_gap_eV": 0.22, "onset_of_direct_absorption_at_10_per_μm_eV": 1.29, "direct_absorption_at_589_nm_per_μm": 44, "efficiency_of_an_ideal_solar_cell_0.5_μm_thick_by_direct_absorption_percent": 22.8}, "structure": {"cell": {"a": 7.284, "b": 14.94, "c": 6.667}, "sites": [["Rb", "4c", 0, 0.192, 0.25], ["Rb", "4c", 0, 0.6033, 0.25], ["Pd", "4a", 0, 0, 0], ["Bi", "8g", 0.2041, 0.8931, 0.25]], "relaxed_in": "r²SCAN+rVV10", "starting_structure": "a calculated one, made by putting other elements into a structure from the Materials Project or the Crystallography Open Database and relaxing it with the learned potential PET-OMat"}, "ground_state": {"method": "r²SCAN+rVV10", "program": "dft", "energy_above_hull_meV_per_atom": 0, "magnetic_order": "none"}, "notes_on_the_results": {"notes": ["Every transition is moved up by 0.32 eV, which makes the least direct gap 1.06 eV, as in HSE06. The band gap in HSE06 is 0.83 eV, and without phonons nothing is absorbed between the two.", "The transition across r²SCAN+rVV10's least direct gap, at a point near k = (0.47, 0.08, 0.02), is allowed: its Kane energy 2|p|²/m is 2.90 eV, as a mean over polarisations (8.7 along a, 0.01 along b and 0.00 along c). That is summed over the 2 transitions within about 0.03 eV of the lowest.", "Some polarisation reaches 1 per μm at 1.06 eV, and at 1.27 eV all of them do, a spread of 0.22 eV. By axis, it is first reached at 1.06 eV along a, 1.27 eV along b and 1.27 eV along c.", "Up to 8 eV, the mean ε₂, smoothed by 0.1 eV, has peaks of 18 at 1.9 eV and 8.1 at 3.4 eV.", "Light of 589 nm lies above the direct gap, so the index there is the real part of a complex one, which we haven't tested and which can change fast with the wavelength. The mean index doesn't rise from 656 nm to 486, where it is 3.98 and 2.09, so it has no Abbe number.", "The mean indices, the absorption, its onsets and the efficiency are from n and k averaged over the three principal polarisations, whose permittivities are the eigenvalues of the complex tensor. The electronic permittivity is the mean of those eigenvalues in the static limit, and so needn't be the mean index squared. At 589 nm the three polarisations have indices of 2.76, 2.86 and 3.50, and coefficients 4πk/λ of 37, 43 and 53 per μm. Where the polarisations differ much, a real film or powder can be far from their mean, depending on its grains' size and orientation.", "Sunlight (AM1.5G) offers 52.7 mA/cm² above the band gap of 0.83 eV, of which a film 500 nm thick on a mirror, with no reflection at its front, absorbs 45.3 by direct transitions. With only the radiative loss of a perfect absorber with that gap, a film's efficiency would be 22.8%.", "Spin–orbit coupling, which is left out, narrows the band gap by 0.21 eV, but hardly changes the least direct one.", "The remaining notes are on the crystal's structure and ground state.", "Spin–orbit coupling narrows the gap in r²SCAN+rVV10 little, if at all. In our tests on such compounds of Pb, Bi or Po, that gap was typically 20 to 30% narrower than HSE06's, which may itself be too wide."]}, "run_times": {"this_property": ["HSE06 single point with band energies (10 atoms, 48 k-points, bands at 8 k-points): 29 s on 16 vCPUs (Intel Xeon).", "r²SCAN+rVV10 single point with independent-particle optics (10 atoms, 90 k-points, 138 bands, k·p interpolation between the k-points): 42 s on 4 vCPUs (AMD EPYC).", "r²SCAN+rVV10 single point with independent-particle optics (10 atoms, 90 k-points, 1 k-point for the optics, 28 empty bands): 21 s on 4 vCPUs (AMD EPYC).", "Together these used 12 vCPU-minutes."]}}